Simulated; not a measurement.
{"formula": "MnFeCrO4", "space_group": "P4_122", "property": "band gap and magnetic moments under pressure", "method": {"name": "r²SCAN+U (U = 1.7 eV on Mn, 2.5 eV on Fe and 1 eV on Cr), from cells of slightly less and more volume with the shape and atoms relaxed, at 0 K", "program": "dft", "known_error": "In our tests of r²SCAN on nine mostly stiff crystals without moments, the gap's dE/d ln V was on average 1.0 eV from the measured one and its dE/dP 7 meV per GPa, though a soft crystal's error per GPa can be many times that, and those tests say nothing of a magnet's slopes."}, "notes": ["The remaining notes are on the crystal's structure and ground state.", "In our tests on oxides, the gap in r²SCAN with a U missed measured ones by 0.5 eV on average, and was about as often too wide as too narrow.", "r²SCAN+U can choose the wrong magnetic order, or give one to a crystal that really has none."], "structure": {"cell": {"a": 6.004, "c": 8.502}, "sites": [["Mn", "4c", 0.2521, 0.2521, 0.375], ["Fe", "4a", 0, 0.251, 0], ["Cr", "4b", 0.5, 0.2491, 0], ["O", "8d", 0.0249, 0.2532, 0.7606], ["O", "8d", 0.2538, 0.4741, 0.9847]], "relaxed_in": "r²SCAN+U (U = 1.7 eV on Mn, 2.5 eV on Fe and 1 eV on Cr)", "starting_structure": "a calculated one from the Open Quantum Materials Database"}, "values": {"gap_slope_with_pressure_meV_per_GPa": -9.3, "gap_slope_with_log_volume_eV": 1.67, "least_direct_gap_slope_with_log_volume_eV": 1.81, "log_moment_slope_with_log_volume": 0.2, "hydrostatic_bulk_modulus_GPa": 181}, "ground_state": {"method": "r²SCAN+U", "program": "dft", "energy_above_hull_meV_per_atom": 0, "band_gap_eV": 1.8, "magnetic_order": "ferrimagnetic"}, "notes_on_the_results": {"notes": ["With 2% less and more volume (steps of 0.02 in ln V), and the shape and atoms relaxed, in the same magnetic order, the pressure changes by +3.77 and −3.46 GPa, which is a bulk modulus of 181 GPa. Each 1% of volume changes a by 0.34% and c by 0.32%.", "The r²SCAN+U gap changes by −35 meV when squeezed and by +32 meV when stretched, so dE/d ln V is 1.67 eV and dE/dP is −9.3 meV per GPa.", "The least direct gap changes by −37 meV when squeezed and by +35 meV when stretched, so its dE/d ln V is 1.81 eV and its dE/dP is −10.0 meV per GPa.", "The integral of the spin density's size, which is 1.78 μB per atom, changes by −0.40% when squeezed and by +0.39% when stretched, so d ln m/d ln V is 0.20. The net moment doesn't change."]}, "run_times": {"this_property": ["r²SCAN+U relaxation in a fixed cell, 5 runs (28 atoms, 108 k-points, spin-polarised): from 24 s (2 steps) to 1.9 min (4 steps) on 16 vCPUs, summing to 4.5 min.", "r²SCAN+U single point with band energies, 3 runs (28 atoms, 108 k-points, bands at 16 k-points, spin-polarised): 25 to 27 s each on 16 vCPUs (AMD EPYC), summing to 79 s.", "Together these used 93 vCPU-minutes."]}}